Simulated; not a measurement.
{"formula": "V5Pt", "space_group": "C2/m", "property": "relaxed structure and formation energy", "method": {"name": "r²SCAN", "program": "dft", "known_error": "On alloys and other crystals with few anions or none in our tests, it missed measured formation enthalpies by 0.05 eV per atom and volumes by 1.5% on average. Its competing phases and elements may have used any of our builds. Put on one zero, their energies agreed within 0.13 meV per atom in nine of ten, but about one magnetic run in fifty ended in another state."}, "notes": ["A learned potential took the relaxation's first steps, and DFT finished it. No distortion of lower symmetry was looked for, except any that an order of spins or orbitals brings, so the crystal may be unstable against one.", "The values with spin–orbit coupling rest on a further run, with no atom moved. All the others leave it out.", "The hull is built from a list of measured and predicted phases of these elements, in the same method. Most of those were relaxed by a learned potential and then loosely by DFT, which in a few left the potential's cell as it was.", "In our tests the cohesive energies of 22 transition metals missed by 0.4 eV per atom on average, and a compound carries its elements' errors in proportion.", "The states at the Fermi level are averaged over about 0.1 eV.", "A label such as V1 counts that element's sites, in the structure's order.", "The formation energy is relative to bcc V and fcc Pt.", "Our list of phases has no other structure of this formula, so none was compared."], "values": {"formation_energy_eV_per_atom": -0.323, "energy_above_hull_meV_per_atom": 50, "cohesive_energy_eV_per_atom": 5.16, "band_gap_eV": 0.0, "states_at_fermi_level_per_eV_per_atom": 0.65, "unenhanced_sommerfeld_coefficient_mJ_per_K2_per_mol_of_atoms": 1.52, "density_g_per_cm3": 9.26, "volume_Å3_per_atom": 13.44, "magnetic_order": "none", "formation_energy_with_spin_orbit_eV_per_atom": -0.327, "band_gap_with_spin_orbit_eV": 0.0, "states_at_fermi_level_with_spin_orbit_per_eV_per_atom": 0.64, "dimensions_of_bonding": 3, "is_polar": false, "nearest_neighbours_Å": {"V–V": 2.52, "V–Pt": 2.63}, "neighbours": {"V1": "12 V (8 at 2.57 to 2.60 and 4 at 2.96 to 3.06 Å) and 2 Pt at 2.96 Å", "V2": "11 V at 2.56 to 3.06 Å and 3 Pt (2 at 2.65 and 1 at 2.92 Å)", "V3": "12 V at 2.52 to 3.06 Å and 2 Pt at 2.63 Å", "Pt": "12 V at 2.63 to 2.96 Å and 2 Pt at 3.06 Å"}, "lowest_mixture_of_other_formulas": [{"formula": "V13Pt3", "space_group": "Fm-3", "share_of_atoms": 0.8, "formation_energy_eV_per_atom": -0.419, "structure_is_from": "our own calculations"}, {"formula": "V11Pt", "space_group": "Immm", "share_of_atoms": 0.2, "formation_energy_eV_per_atom": -0.194, "structure_is_by_analogy": true}], "energy_above_that_mixture_meV_per_atom": 50}, "structure": {"cell": {"a": 9.394, "b": 3.056, "c": 5.924, "beta": 108.53}, "sites": [["V", "2a", 0, 0, 0], ["V", "4i", 0.3273, 0, 0.6714], ["V", "4i", 0.3321, 0, 0.1574], ["Pt", "2c", 0, 0, 0.5]], "relaxed_in": "r²SCAN", "before_relaxation": {"source": "a calculated one from the Alexandria database", "space_group": "C2/m", "cell": {"a": 9.442, "b": 3.075, "c": 5.968, "beta": 108.37}, "sites": [["V", "2a", 0, 0, 0], ["V", "4i", 0.3269, 0, 0.6723], ["V", "4i", 0.3321, 0, 0.157], ["Pt", "2c", 0, 0, 0.5]]}}, "notes_on_the_results": {"notes": ["The relaxed crystal is itself among the listed phases, one from Alexandria.", "No lower state came from starting with parallel or opposed spins."]}, "run_times": {"relaxation_and_ground_state": ["The learned potential PET-OMat, first guess at the structure, which DFT may not use (6 atoms): 8 s on 4 vCPUs (AMD EPYC).", "r²SCAN single point, 15 runs (6 atoms): from 9 s (450 k-points, light settings) to 33 s (450 k-points, spin-polarised, light settings) on 4 vCPUs (AMD EPYC), summing to 5.1 min.", "r²SCAN single point, 3 runs (12 atoms, spin-polarised, light settings): from 10 s (225 k-points) to 14 s (240 k-points) on 16 vCPUs (AMD EPYC), summing to 37 s.", "r²SCAN relaxation, 2 runs (6 atoms): 11 s (525 k-points, 6 steps) and 13 s (1,152 k-points, 5 steps) on 16 vCPUs (AMD EPYC).", "r²SCAN single point with band energies (6 atoms, 600 k-points, bands at 732 k-points): 11 s on 16 vCPUs (AMD EPYC).", "r²SCAN single point with density of states (6 atoms, 225 k-points, 1,800-point k-mesh for the density of states): 8 s on 16 vCPUs (AMD EPYC).", "r²SCAN+SOC single point with density of states (6 atoms, 225 k-points, 1,800-point k-mesh for the density of states): 14 s on 16 vCPUs (AMD EPYC).", "Together these used 46 vCPU-minutes."]}}